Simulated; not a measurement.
{"material": "amorphous Al₇₅Y₁₃.₃Ni₁₁.₇", "nominal_atomic_percent": {"Al": 75.0, "Ni": 11.7, "Y": 13.3}, "how_its_cells_were_made": "The learned potential PET-MAD-S 1.6 cooled 6 melts of about 99 atoms (starting temperature 1700 to 2100 K) at 19 to 23 K/ps, with its pressure corrected to DFT's, to 45% of their starting temperature, and then to 300 K in a few ps. VASP, in r²SCAN at one k-point, without spin, then relaxed each glass's atoms and volume at 0 K. So fast a quench leaves more disorder than a real glass has, and the composition may really crystallise or unmix.", "cell": "Number 2 of 6. One cell's values scatter about the glass's.", "atoms_in_the_cell": {"Al": 73, "Ni": 11, "Y": 13}, "structure": {"method": "A learned potential's quench, relaxed in r²SCAN by VASP.", "cubic_cell_side_angstrom": 11.94, "positions_angstrom": {"Al": [[1.55, 2.29, 11.1], [9.04, 1.87, 10.22], [6.18, 4.28, 3.76], [4.72, 4.17, 7.4], [4.58, 3.76, 10.43], [5.17, 9.9, 6.46], [2.8, 8.23, 6.16], [2.53, 6.84, 0.86], [8.43, 6.74, 6.82], [9.49, 9.09, 7.21], [11.73, 4.58, 3.54], [1.9, 0.1, 9.48], [11.03, 6.65, 1.73], [2.59, 5.6, 6.5], [0.3, 4.72, 7.39], [0.74, 0.05, 4.43], [3.32, 9.44, 8.69], [0.62, 11.13, 0.27], [4.34, 11.6, 10.32], [1.02, 9.45, 10.2], [6.68, 8.41, 8.07], [3.05, 11.04, 5.52], [6.79, 2.86, 8.64], [5.04, 11.29, 3.89], [0.69, 4.58, 0.79], [0.93, 8.84, 1.73], [7.33, 4.2, 10.93], [5.51, 3.81, 1.01], [10.62, 7.49, 9.01], [7.9, 1.38, 1.25], [4.39, 1.76, 8.69], [10.38, 0.66, 0.42], [7.78, 11.87, 3.55], [8.32, 6.9, 10.54], [4.19, 6.85, 8.63], [1.4, 7.37, 8.38], [1.44, 6.78, 3.53], [7.43, 8.78, 0.54], [10.25, 3.82, 5.84], [7.38, 4.23, 6.22], [3.13, 1.53, 4.18], [6.54, 6.83, 2.46], [7.71, 10.6, 5.86], [5.78, 1.68, 2.86], [3.8, 1.85, 0.85], [6.58, 5.71, 8.74], [2.56, 5.41, 10.53], [2.37, 3.54, 8.58], [4.12, 5.65, 2.54], [2.66, 11.28, 2.26], [0.65, 2.55, 5.3], [10.14, 3.13, 1.79], [10.93, 11.33, 9.91], [8.22, 11.35, 11.21], [10.29, 0.98, 5.12], [6.77, 9.23, 3.73], [6.25, 1.57, 11.01], [1.15, 9.38, 4.42], [8.67, 9.43, 9.57], [10.46, 10.11, 5.04], [2.41, 4.28, 4.15], [5.77, 9.33, 10.41], [2.39, 1.28, 6.89], [0.44, 6.98, 11.12], [9.72, 11.61, 7.52], [0.15, 4.46, 10.01], [7.87, 4.53, 1.58], [10.96, 10.82, 2.48], [3.2, 9.57, 0.02], [8.38, 2.62, 3.99], [9.05, 8.62, 2.63], [8.6, 1.96, 7.03], [9.94, 5.07, 11.72]], "Ni": [[11.2, 8.39, 3.4], [11.05, 2.91, 11.44], [9.77, 0.98, 2.76], [3.16, 4.24, 0.6], [8.61, 6.75, 1.02], [2.64, 0.12, 11.86], [2.77, 7.77, 10.38], [8.7, 8.44, 5.04], [3.82, 11.55, 7.85], [4.08, 3.26, 2.87], [8.61, 10.83, 1.54]], "Y": [[0.63, 10.41, 7.28], [10.39, 9.1, 11.91], [6.76, 11.6, 8.59], [8.95, 5.79, 3.96], [11.57, 1.94, 8.22], [9.42, 4.56, 8.67], [0.94, 1.89, 2.1], [5.31, 6.6, 11.64], [5.65, 11.12, 1.0], [5.69, 1.49, 5.91], [3.86, 8.62, 3.08], [5.56, 6.71, 5.66], [11.44, 7.18, 5.98]]}}, "density": {"method": "The volume that VASP's r²SCAN gave after the learned potential's quench.", "known_error": "Against 31 measured amorphous metals it was 3% high on average, and its root-mean-square error in a change was 9%.", "g_per_cm3": 3.68}, "resistivity": {"method": "Calculated by the Kubo–Greenwood formula, in r²SCAN without spin, by our plane-wave PAW DFT code, at 500 eV on a shifted 3×3×3 mesh. The formula's delta function is broadened to a half-width of 0.1 eV at 1/e of its height. The conductivity is averaged over the axes. The structure is VASP's relaxed one, with no thermal motion, so the temperature enters only by the Fermi function. Spin–orbit coupling, localisation beyond the cell, and a real sample's impurities, voids and surfaces are left out.", "known_error": "It narrowly missed our bar on 93 measured amorphous metals with under 40% of Mn, Fe and Co. It was about 10% low on average, and the root-mean-square error of the logarithm was 26% (32% among films), against 53% for one constant. By a split made afterwards, the 71 that are based on transition metals give 21% against 28%, with 83% of clearly different pairs in the right order, where our bar is 85%. All ten that measure over 300 µΩ cm came out at 0.4 to 0.7 of that. Only one of the 93 held nitrogen, and none was a boride or phosphide of an early transition metal.", "at_300_k_microohm_cm": 112.0, "at_other_broadenings_microohm_cm": {"0.05 eV": 106.0, "0.2 eV": 115.0, "0.4 eV": 113.0}, "notes_on_the_results": {"cautions": ["Among the checked alloys that were calculated at 100 to 200 µΩ cm, one constant did as well as this method (22%), so a small difference from another such alloy may not be real."]}}, "density_of_states": {"method": "Our sums over the same levels, in r²SCAN without spin, by our plane-wave PAW DFT code, each broadened by exp(−x²/s²) with s = 0.15 eV, and counting both spins.", "known_error": "It wasn't checked against measurements. A measured Sommerfeld coefficient is larger than the bare one, by the electrons' coupling to vibrations and spins.", "at_the_fermi_level_per_ev_and_atom": 0.39}, "run_times": ["r²SCAN ground state and Kubo–Greenwood sums in our DFT code (97 atoms): 72 s on 16 vCPUs (AMD EPYC)."]}